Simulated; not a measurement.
{"formula": "CsYSnI6", "space_group": "P312", "property": "relaxed structure and formation energy", "method": {"name": "r²SCAN+rVV10", "program": "our DFT code"}, "notes": ["A learned potential took the relaxation's first steps, and DFT finished it. No distortion of lower symmetry was looked for, except any that an order of spins or orbitals brings, so the crystal may be unstable against one.", "The values with spin–orbit coupling rest on a further run, with no atom moved. All the others leave it out. In our tests on six compounds, our DFT code and VASP differed by 0.01 eV per atom on average in the coupling's effect on the formation energy.", "The hull is built from a list of measured and predicted phases of these elements, in the same method. Most of those were relaxed by a learned potential and then loosely by DFT, which in a few left the potential's cell as it was.", "In our tests the cohesive energies of 22 transition metals missed by 0.4 eV per atom on average, and a compound carries its elements' errors in proportion.", "Our list of phases has no other structure of this formula, so none was compared.", "The gap of a halide in r²SCAN+rVV10 is typically 25 to 35% too narrow, by our tests.", "With spin–orbit coupling a gap in r²SCAN+rVV10 is usually too narrow, so it needn't be nearer the real one than the gap without."], "structure": {"cell": {"a": 8.068, "c": 7.876}, "sites": [["Cs", "1a", 0, 0, 0], ["Y", "1d", "1/3", "2/3", 0.5], ["Sn", "1f", "2/3", "1/3", 0.5], ["I", "6l", 0.0121, 0.3879, 0.2709]], "relaxed_in": "r²SCAN+rVV10", "before_relaxation": {"source": "a calculated one from the Alexandria database", "space_group": "P312", "cell": {"a": 8.137, "c": 8.496}, "sites": [["Cs", "1a", 0, 0, 0], ["Y", "1d", "1/3", "2/3", 0.5], ["Sn", "1f", "2/3", "1/3", 0.5], ["I", "6l", 0.0142, 0.3814, 0.2891]]}}, "values": {"formation_energy_eV_per_atom": -1.272, "energy_above_hull_meV_per_atom": 44, "cohesive_energy_eV_per_atom": 3.19, "band_gap_eV": 2.96, "gap_is_direct": true, "least_direct_gap_eV": 2.96, "density_g_per_cm3": 4.12, "volume_Å3_per_atom": 49.33, "magnetic_order": "none", "formation_energy_with_spin_orbit_eV_per_atom": -1.253, "band_gap_with_spin_orbit_eV": 2.73, "least_direct_gap_with_spin_orbit_eV": 2.73, "dimensions_of_bonding": 3, "is_polar": false, "nearest_neighbours_Å": {"Y–I": 3.03, "Sn–I": 3.16, "Cs–I": 3.75}, "neighbours": {"Cs": "6 I at 3.75 Å [CsI₆ octahedron]", "Y": "6 I at 3.03 Å [YI₆ octahedron, angles 85 to 100°]", "Sn": "6 I at 3.16 Å [SnI₆ octahedron, angles 80 to 100°]", "I": "1 Y at 3.03 Å, 1 Sn at 3.16 Å and 1 Cs at 3.75 Å"}, "lowest_mixture_of_other_formulas": [{"formula": "CsSnI3", "space_group": "Pnma", "share_of_atoms": 0.556, "formation_energy_eV_per_atom": -1.071, "structure_is_from": "the Materials Project"}, {"formula": "YI3", "space_group": "R-3", "share_of_atoms": 0.444, "formation_energy_eV_per_atom": -1.624, "structure_is_from": "the Materials Project"}], "energy_above_that_mixture_meV_per_atom": 44}, "notes_on_the_results": {"notes": ["Through its 6 I, Y shares edges with 3 Sn. Through its 6 I, Sn shares edges with 3 Y. That count leaves out Cs.", "The formation energy is relative to bcc Cs, hcp Y (ferromagnetic in r²SCAN+rVV10, unlike the real metal; the moments lower that metal by about 40 meV per Y atom), grey Sn and solid I₂.", "No moments survive from a start with parallel spins.", "The band gap is direct, at a point near k = (0.66, −0.32, 0.31). Here k is in the reciprocal axes of the conventional cell."], "on_the_method": {"known_error": "On compounds with a large volume per atom in our tests, it missed measured formation enthalpies by 0.06 eV per atom and volumes by 1.7% on average. Its competing phases and elements may have used any of our builds. Put on one zero, their energies agreed within 0.13 meV per atom in nine of ten, but about one magnetic run in fifty ended in another state."}}, "run_times": {"relaxation_and_ground_state": ["The learned potential PET-MAD, first guess at the structure, which DFT may not use (9 atoms): 12 s on 4 vCPUs (AMD EPYC).", "Our DFT code, r²SCAN+rVV10 single point, 2 runs (9 atoms, 3×3×3 k-mesh): 21 s (spin-polarised) and 27 s on 4 vCPUs (Intel Xeon).", "Our DFT code, r²SCAN+rVV10 relaxation, 2 runs (9 atoms, 3×3×3 k-mesh): 14 s (2 steps) and 43 s (8 steps) on 4 vCPUs (Intel Xeon).", "Our DFT code, r²SCAN+rVV10 relaxation (9 atoms, 5×5×5 k-mesh, 2 steps): 8 s on 16 vCPUs (Intel Xeon).", "Our DFT code, r²SCAN+rVV10 single point with band energies, 2 runs (9 atoms, 3×3×3 k-mesh): 11 s (bands at 63 k-points) and 12 s (bands at 40 k-points) on 16 vCPUs.", "Our DFT code, r²SCAN+rVV10 single point with band energies (9 atoms, 3×3×3 k-mesh, bands at 14 k-points): 19 s on 4 vCPUs (Intel Xeon).", "Our DFT code, r²SCAN+rVV10+SOC single point with band energies, 2 runs (9 atoms, 3×3×3 k-mesh): 17 s (bands at 11 k-points) and 18 s (with a search for the band edges over many further k-points) on 16 vCPUs.", "Together these used 27 vCPU-minutes."]}}